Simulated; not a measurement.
{"formula": "Ag2Ga2TeSe3", "space_group": "C2", "property": "point defect", "of": {"defect": "N on Se's site", "site": ["Se", "2b", 0, 0.2561, 0.5]}, "method": {"name": "r²SCAN+rVV10 supercell at one k-point, searched from several starting structures in PBEsol, corrected for its size, and set against HSE06's band edges", "program": "VASP 6.6.1, with our DFT code for the band edges and the permittivity, and pydefect 0.10.1 for the correction", "known_error": "Twenty-four acceptors' levels were 0.26 eV from measured ones on average, and mostly too deep; formation energies were 0.5 eV off for Schottky and Frenkel pairs, nearly all in halides, and a like calculation of neutral oxygen vacancies was 0.8 eV off."}, "notes": ["N₂ is taken as no richer than at 1000 K and 1 bar, and all else is at 0 K.", "Only the nearest neighbours are listed, so longer bonds may be left out.", "The remaining notes are on the crystal's structure and ground state.", "r²SCAN+rVV10 puts Cu's and Ag's filled d levels too high, so such a compound's gap is typically 0.6 to 1.1 eV too narrow, and can close."], "caution": "Some of these results are doubtful; see the notes after them.", "structure": {"cell": {"a": 12.629, "b": 6.01, "c": 6.144, "beta": 117.71}, "sites": [["Ag", "4c", 0.1343, 0, 0.8754], ["Ga", "4c", 0.1276, 0.4748, 0.3867], ["Te", "2a", 0, 0.7146, 0], ["Se", "2b", 0, 0.2561, 0.5], ["Se", "4c", 0.251, 0.2306, 0.286]], "relaxed_in": "r²SCAN+rVV10", "starting_structure": "a calculated one from the Materials Project"}, "values": {"host_band_gap_eV": 1.37, "stable_charges": [0, -1], "transition_levels": [{"charges": "0/-1", "above_valence_band_eV": 0.04, "below_conduction_band_eV": 1.33, "kind": "shallow acceptor"}], "formation_energy_with_fermi_level_at_valence_band_top_eV": {"0": 2.96, "-1": 2.99}, "formation_energy_with_fermi_level_in_mid_gap_eV": 2.31, "growth_for_these_energies": {"favours_the_defect": "most", "chemical_potentials_from_elements_at_0_K_eV": {"N": -1.03, "Se": -0.68}, "in_equilibrium_with": ["the phases into which the crystal would decompose, in its place", "elemental Ag", "N₂ gas at 1000 K and 1 bar", "solid Ga₂Se₃ from the Materials Project", "solid AgGaTe₂ from the Materials Project"]}}, "ground_state": {"method": "r²SCAN+rVV10", "program": "our DFT code", "energy_above_hull_meV_per_atom": 12, "magnetic_order": "none"}, "notes_on_the_results": {"notes": ["Charges from +1 to −1 were calculated, in a supercell of 48 atoms whose images lie 11.1 Å apart. There, at one mean-value k-point, away from Γ, VASP relaxed nine defect structures with PBEsol, and then, with r²SCAN+rVV10, the best at each charge that the defect held. A relaxation stops, often at its first step in the second functional, once it is predicted to gain under 4 meV more in the first or 8 meV in the second, and that gain is counted. One that runs out of steps may have up to 50 meV left. The size correction (after Kumagai and Oba) uses a static permittivity of 10.8 to 11.1 by axis. Of two sites it is on the one that is lowest at a charge of −1, by 0.08 eV in PBEsol. Its other charges were started only there, and on another site its levels may differ.", "Aligned by the mean electrostatic potential, HSE06's valence-band top lies 0.32 eV below r²SCAN+rVV10's, and its conduction-band bottom 0.25 eV above r²SCAN+rVV10's, whose gap is 0.79 eV with the supercell's settings. These values leave out spin–orbit coupling, which narrows the ground state's gap by 0.07 eV. Unless it is said below, a deep level stays put while those edges move, so its depth changes by that edge's shift.", "The level (0/−1) is shallow: no deeper state of its hole was found by a search that began in PBEsol, and a hydrogen-like model with a calculated band mass of 0.33 free-electron masses binds it by roughly 0.037 eV.", "At a charge of −1, it has 2 Ga at 1.88 Å and 2 Ag at 2.23 Å, where Se had 2 Ga at 2.42 Å and 2 Ag at 2.63 Å, and lies 0.3 Å off the site.", "These energies put the crystal 12 meV per atom above its competing phases of other formulas, which is within the functional's error, so it is taken as level with them, which narrows the chemical potentials' range or fixes them.", "With the Fermi level at the valence-band top, the formation energy is 4.54 eV at a charge of +1. By these runs that charge is never stable, and in a larger cell the defect may not keep it."]}, "run_times": {"this_property": ["Our DFT code, r²SCAN single point, 2 runs (8 atoms): 11 s (48 k-points) and 19 s (200 k-points) on 4 vCPUs.", "Our DFT code, r²SCAN single point with band energies, 3 runs (8 atoms): from 8 s (120 k-points, bands at 5 k-points) to 81 s (120 k-points, bands at 194 k-points) on 4 vCPUs, summing to 1.7 min.", "Our DFT code, HSE06 single point with band energies (8 atoms, 75 k-points, bands at 2 k-points): 1.7 min on 16 vCPUs (AMD EPYC).", "Our DFT code, r²SCAN DFPT Γ-point phonons, permittivity and Born charges with their ground state (8 atoms, 120 k-points, 7×7×7 k-mesh for the density and further k-points of its own for the field's response): 2.9 min on 16 vCPUs (AMD EPYC).", "pydefect, finite-size charge corrections, 8 runs: 2 to 3 s each on 4 vCPUs, summing to 17 s.", "Its runs, timed or not, include those on the perfect crystal, and any on an element, but not those behind its hull of competing phases."]}}